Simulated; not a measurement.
{"formula": "LaYO2(O2)", "space_group": "Cm", "property": "spin–orbit splittings at the band edges", "method": {"name": "r²SCAN with spin–orbit coupling", "program": "dft", "known_error": "In our tests on 11 semiconductors with no atom heavier than tellurium, r²SCAN's split-off energies were typically 5% under the measured ones (in Carrier and Wei, arXiv:cond-mat/0403409), while its gaps are usually too narrow, and its spin splittings have had only one test against measurement (Sakano et al., arXiv:1205.3005)."}, "notes": ["The bands, and so the gap, were made self-consistent with spin–orbit coupling, with no atom moved.", "Coordinates of k are in the reciprocal axes of the conventional cell.", "The remaining notes are on the crystal's structure and ground state.", "The gap in r²SCAN is typically 20 to 30% too narrow, by our tests."], "structure": {"cell": {"a": 6.66, "b": 3.982, "c": 6.461, "beta": 97.99}, "sites": [["La", "2a", 0, 0, 0], ["Y", "2a", 0.3981, 0, 0.4615], ["O", "2a", 0.0522, 0, 0.3871], ["O", "2a", 0.3546, 0, 0.1062], ["O", "2a", 0.6239, 0, 0.787], ["O", "2a", 0.7826, 0, 0.6462]], "relaxed_in": "r²SCAN", "starting_structure": "a calculated one from the Alexandria database"}, "values": {"r²SCAN_gap_without_the_coupling_eV": 4.11, "r²SCAN_gap_with_the_coupling_eV": 4.11, "valence_top_at": "near k = (0.47, 0.49, −0.46)", "conduction_bottom_at": "near k = (0.15, 0, −0.36)", "valence_spin_splitting_meV": 4, "valence_spin_splitting_coefficient_α_eV_Å": 0.05, "conduction_spin_splitting_meV": 3}, "ground_state": {"method": "r²SCAN", "program": "dft", "energy_above_hull_meV_per_atom": 28, "magnetic_order": "none"}, "notes_on_the_results": {"notes": ["Without the coupling, neither edge is a threefold level that lies clear of the other bands, so no split-off energy is given.", "Spins at the valence edge: the band's two branches lie 3.9 meV apart. The edge lies 0.041 Å⁻¹ from the zone-boundary point k = (0.5, 0.5, −0.5), where time reversal makes them meet, and under 1 meV higher than the band there. Near that point they part by 2αk, with a linear coefficient α of 0.05 eV Å roughly along [2 1 −1] and next to nothing across it. The spins keep mostly to one axis, roughly along [1 3 1]. Their component along it makes up 99% of their squared length, with each direction of k weighted by its splitting squared. The points that are equivalent to it, or nearly, have other axes, and over them all the share is 58%.", "Spins at the conduction edge: the band's two branches lie 2.5 meV apart. The edge is a valley away from the k-points at which time reversal makes them meet, so it has no Rashba coefficient."]}, "run_times": {"this_property": ["r²SCAN+SOC single point with band energies (6 atoms, 108 k-points, with a search for the band edges): 29 s on 16 vCPUs (AMD EPYC)."]}}